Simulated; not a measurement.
{"formula": "Ag8Zn4Ga", "space_group": "C2/m", "property": "Bader charges", "method": {"name": "r²SCAN, with Bader's analysis of the density", "program": "our DFT code", "known_error": "In our tests on over 100 crystals, our DFT code's and VASP's mean charges of an element differed by 0.01 e in the median, and by about 0.3 e at most, in perchlorates, where our DFT code's match a calculation with all the electrons."}, "notes": ["A Bader charge is not an oxidation state: in a salt it's usually smaller, and in an alloy it also counts how the atoms share the space.", "Our own script averages the atoms' charges, and gives any maximum of the density on a bond between two like atoms of a non-metal or metalloid to those atoms.", "Electrons between the atoms, as in an electride, count as an atom's unless the density has a maximum there."], "values": {"mean_charges_e": {"Ag": -0.16, "Zn": 0.29, "Ga": 0.13}, "mean_basin_volumes_Å3": {"Ag": 17.5, "Zn": 13.6, "Ga": 15.9}}, "structure": {"cell": {"a": 9.001, "b": 4.148, "c": 11.341, "beta": 96.93}, "sites": [["Ag", "4i", 0.0747, 0, 0.7703], ["Ag", "4i", 0.2404, 0, 0.316], ["Ag", "4i", 0.3093, 0, 0.0744], ["Ag", "4i", 0.4449, 0, 0.6108], ["Zn", "4i", 0.1441, 0, 0.5398], ["Zn", "4i", 0.3843, 0, 0.8408], ["Ga", "2a", 0, 0, 0]], "relaxed_in": "r²SCAN", "starting_structure": "a calculated one from the Alexandria database"}, "ground_state": {"method": "r²SCAN", "program": "our DFT code", "energy_above_hull_meV_per_atom": 33, "magnetic_order": "none"}, "run_times": {"this_property": ["Our DFT code, r²SCAN single point with Bader charges (13 atoms, 432 k-points): 25 s on 16 vCPUs (AMD EPYC)."]}}